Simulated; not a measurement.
{"formula": "Sc3Ru2Si3", "space_group": "Cmcm", "property": "relaxed structure and formation energy", "method": {"name": "r²SCAN", "program": "dft", "known_error": "On alloys and other crystals with few anions or none in our tests, it missed measured formation enthalpies by 0.05 eV per atom and volumes by 1.5% on average. Its competing phases and elements may have used any of our builds. Put on one zero, their energies agreed within 0.13 meV per atom in nine of ten, but about one magnetic run in fifty ended in another state."}, "notes": ["A learned potential took the relaxation's first steps, and DFT finished it. No distortion of lower symmetry was looked for, except any that an order of spins or orbitals brings, so the crystal may be unstable against one.", "The hull is built from a list of measured and predicted phases of these elements, in the same method. Most of those were relaxed by a learned potential and then loosely by DFT, which in a few left the potential's cell as it was.", "In our tests the cohesive energies of 22 transition metals missed by 0.4 eV per atom on average, and a compound carries its elements' errors in proportion.", "The states at the Fermi level are averaged over about 0.1 eV.", "A label such as Sc1 counts that element's sites, in the structure's order.", "The formation energy is relative to hcp Sc (ferromagnetic in r²SCAN, unlike the real metal; the moments lower that metal by about 40 meV per Sc atom), hcp Ru and diamond Si.", "Our list of phases has no other structure of this formula, so none was compared."], "values": {"formation_energy_eV_per_atom": -0.944, "energy_above_hull_meV_per_atom": 3, "cohesive_energy_eV_per_atom": 5.78, "band_gap_eV": 0.0, "states_at_fermi_level_per_eV_per_atom": 0.36, "unenhanced_sommerfeld_coefficient_mJ_per_K2_per_mol_of_atoms": 0.84, "density_g_per_cm3": 5.2, "volume_Å3_per_atom": 16.81, "magnetic_order": "none", "dimensions_of_bonding": 3, "is_polar": false, "nearest_neighbours_Å": {"Ru–Si": 2.34, "Sc–Si": 2.77}, "neighbours": {"Sc1": "5 Si (2 at 2.77, 2 at 2.78 and 1 at 3.17 Å), 4 Ru at 3.06 Å and 6 Sc (2 at 3.33 and 4 at 3.52 Å)", "Sc2": "6 Si (2 at 2.84, 2 at 2.88 and 2 at 2.95 Å), 4 Ru (1 at 2.93 and 3 at 2.97 Å) and 5 Sc at 3.33 to 3.55 Å [1 more Si at 3.31 Å]", "Ru": "4 Si (2 at 2.34, 1 at 2.40 and 1 at 2.51 Å), 6 Sc (1 at 2.93, 3 at 2.97 and 2 at 3.06 Å) and 2 Ru at 3.06 Å", "Si1": "2 Ru at 2.51 Å (121° apart) and 7 Sc (2 at 2.78, 4 at 2.84 and 1 at 3.17 Å)", "Si2": "3 Ru (2 at 2.34 and 1 at 2.40 Å), 1 Si at 2.50 Å and 5 Sc (1 at 2.77, 2 at 2.88 and 2 at 2.95 Å)"}, "lowest_mixture_of_other_formulas": [{"formula": "ScRuSi", "space_group": "P-62m", "share_of_atoms": 0.562, "formation_energy_eV_per_atom": -0.969, "structure_is_from": "the Materials Project"}, {"formula": "Sc3RuSi3", "space_group": "Pnma", "share_of_atoms": 0.438, "formation_energy_eV_per_atom": -0.921, "structure_is_from": "the Materials Project"}], "energy_above_that_mixture_meV_per_atom": 3}, "structure": {"cell": {"a": 4.049, "b": 10.153, "c": 13.088}, "sites": [["Sc", "4c", 0, 0.1461, 0.25], ["Sc", "8f", 0, 0.4232, 0.1145], ["Ru", "8f", 0, 0.2871, 0.5826], ["Si", "4c", 0, 0.834, 0.25], ["Si", "8f", 0, 0.1119, 0.04]], "relaxed_in": "r²SCAN", "before_relaxation": {"source": "a guess, made by putting other elements into another crystal's structure, and relaxing or resizing it with learned potentials", "space_group": "Cmcm", "cell": {"a": 4.047, "b": 10.095, "c": 13.101}, "sites": [["Sc", "4c", 0, 0.1456, 0.25], ["Sc", "8f", 0, 0.424, 0.1138], ["Ru", "8f", 0, 0.2859, 0.5822], ["Si", "4c", 0, 0.8339, 0.25], ["Si", "8f", 0, 0.1109, 0.0407]]}}, "notes_on_the_results": {"notes": ["The relaxed crystal is itself among the listed phases, one built by analogy with a form of Sc₃Fe₂Si₃.", "No lower state came from starting with parallel or opposed spins."]}, "run_times": {"relaxation_and_ground_state": ["The learned potential PET-MAD, first guess at the structure, which DFT may not use (16 atoms): 12 s on 4 vCPUs (Intel Xeon).", "r²SCAN single point, 2 runs (16 atoms): 11 s (180 k-points, light settings) and 19 s (40 k-points, spin-polarised) on 4 vCPUs (AMD EPYC).", "r²SCAN single point, 9 runs: from 8 s (16 atoms, 180 k-points, spin-polarised, light settings) to 23 s (32 atoms, 90 k-points, spin-polarised, light settings) on 16 vCPUs (AMD EPYC), summing to 2.3 min.", "r²SCAN relaxation (16 atoms, 180 k-points, 6 steps): 16 s on 16 vCPUs (AMD EPYC).", "r²SCAN single point with band energies (16 atoms, 160 k-points, bands at 198 k-points): 22 s on 16 vCPUs (AMD EPYC).", "Together these used 50 vCPU-minutes."]}}